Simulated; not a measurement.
{"property": "XPS core-level shifts at a defect", "host": "crystalline InGaZnO₄, with Ga and Zn ordered in rows", "formula": "InGaZnO4", "space_group": "P2/m", "defect": "a vacancy of O next to a vacancy of O", "symbol": "v_O–v_O(0)", "charge": 0, "series": ["Core-level shifts of the host's atoms around native defects in crystalline InGaZnO₄, with Ga and Zn ordered in rows"], "method": "Every value is calculated by DFT, and not measured, in the plane-wave PAW program VASP 6.6.1. The cell has 168 sites, on a lattice from r²SCAN in our DFT code, with one mean-value k-point, a cutoff of 410 eV, a finer grid for the density than usual and the PAW files Ga_d_GW, In_d, O and Zn. The start is the lowest state of this charge in an earlier search of many sites, shapes and spins, in r²SCAN and HSE06. Its relaxation is in the meta-GGA r²SCAN, as a closed shell. That state's bonds, charges and core levels are used to choose at most three atoms, within 5.5 Å of the defect. On that structure, r²SCAN, the screened hybrid HSE06 and the GGA PBEsol give each one's binding energy as the difference of two total energies (ΔSCF), without and with a whole core hole. Its electron leaves the cell, the valence electrons relax, and the atoms and the other core electrons are held. The hole has no spin, and there is no spin–orbit coupling. Such an energy holds a constant of the PAW file, so only its shift is given, from a reference in the same supercell. Our own code aligns each cell with the perfect one by its far atoms' core levels, and takes out the potential of a charged defect's images, as Kumagai and Oba's point charges (Phys. Rev. B 89, 195205) in the crystal's calculated static permittivity. Bader charges are from critic2, with the smooth valence density summed in the whole density's basins, so they can differ from all-electron ones. The warm-ups start from neutral atoms' density, which in a charged cell draws a harmless warning from VASP's mixer (BRMIX).", "definitions": "A positive shift is to a higher binding energy. It's that between two peaks of one sample, with one Fermi level, in the limit of few defects. A defect that moves the Fermi level also moves all the peaks together, which isn't counted. A charged defect's own potential is counted, with no screening by free carriers or by a nearby defect of the other sign. The initial-state part is from the Kohn–Sham core level in the ground state, and the screening part is the rest, which is negative where the electrons screen the hole better than at the reference. The final state is the one that an SCF with a closed shell reached, and there are no satellites, widths or intensities. Few atoms lie beside a dilute defect, so a shift doesn't show that its peak could be seen. A small v is a vacancy.", "lab_check": "This method missed its lab check, whose mark was a mean miss of 25%. On 36 shifts of a host's atom with one or two known bonds changed, r²SCAN's mean miss was 0.63 eV, or 56% of the measured shifts' mean size (59% in HSE06 and 52% in PBEsol). Of the 34 that were measured at 0.3 eV or more, it gave 33 the right sign and 1 almost no shift, but it gave the smaller shift of Si–H in silicon the wrong sign. All are lines of O, C, Si, Ge or As, so no metal's line was checked, and none was measured at a lone defect in a bulk crystal. They are of the same bond at a surface, at an interface or in a film, where its strain, screening and charge differ. Our shift was too large in 13 of the 14 where our defect was charged (mostly O–H), and too small in 15 of the 22 where it was neutral. On 6 shifts between two forms of a guest, mostly in heavily doped or implanted samples, r²SCAN's mean miss was 2.55 eV (89%), with every sign right. Most of that miss is from two shifts in SiO₂ between forms of opposite charge, which it made about 2.5 times too large.", "known_error": "In our tests in r²SCAN, a cell about twice as large moved 35 shifts at 16 charged defects by a mean 0.02 eV (1.5% of their mean size) and at most 0.08, and 12 shifts at 6 neutral ones by a mean 0.04 eV (6%) and at most 0.15, at a deep defect in silicon. A cutoff of 600 eV with harder PAW files for the light elements moved 20 shifts by a mean 0.01 eV (0.7%). Like atoms' core levels in the perfect cells differ by up to 0.04 eV, and mostly by under 0.01, so a shift of under 0.1 eV means little. Searching 61 defects again, with three times the random moves, found a lower state at 7 of their 183 stable charges (4%).", "notes": ["Any electrons in the empty site are counted in its neighbours' Bader charges, and can be shared out unevenly among like atoms, so only their sum is reliable."], "lines": [{"line": "Ga 2p", "atom": "Ga2", "which": "the Ga whose bonds the defect changes most, or one of several such, which is on or near a site of its own, 1.6 Å from the nearest part of the defect", "neighbours_in_r²SCAN": "3 O at 1.90 to 1.95 Å", "Bader_charge_in_r²SCAN_e": 1.1, "against": "the line of Ga in the perfect crystal", "shift_eV": {"r²SCAN": -0.35, "HSE06": -0.36, "PBEsol": -0.29}, "agreement_between_methods": "The three methods agree on the sign. They span 0.07 eV, or 21% of their mean size.", "parts_in_r²SCAN_eV": {"initial_state": 0.26, "screening": -0.61}, "alignment_and_images_included_in_r²SCAN_eV": -0.06, "reference_sites_in_r²SCAN": [{"neighbours": "5 O at 1.88 to 2.15 Å", "Bader_charge_e": 1.93}]}, {"line": "O 1s", "atom": "O7", "which": "of the O at and around the defect, the one with the largest initial-state shift, which is on or near a site of its own, 2.6 Å from the nearest part of the defect", "neighbours_in_r²SCAN": "2 Ga at 1.92 to 1.95 Å and 2 Zn at 2.03 to 2.25 Å", "Bader_charge_in_r²SCAN_e": -1.29, "against": "the line of O on the same kind of site in the perfect crystal", "shift_eV": {"r²SCAN": -0.16, "HSE06": -0.17, "PBEsol": -0.13}, "shift_from_the_mean_line_of_all_its_sites_eV": {"r²SCAN": 0.1, "HSE06": 0.1, "PBEsol": 0.13}, "agreement_between_methods": "The three methods agree on the sign. They span 0.04 eV, or 26% of their mean size.", "parts_in_r²SCAN_eV": {"initial_state": 0.15, "screening": -0.31}, "alignment_and_images_included_in_r²SCAN_eV": -0.06, "reference_sites_in_r²SCAN": [{"share": 0.25, "neighbours": "2 Ga at 1.88 to 2.15 Å and 2 Zn at 1.97 to 1.98 Å", "Bader_charge_e": -1.3, "shift_from_the_mean_eV": 0.07}, {"is_this_atom's": true, "share": 0.25, "neighbours": "2 Ga at 1.89 to 1.90 Å and 2 Zn at 1.99 to 2.34 Å", "Bader_charge_e": -1.3, "shift_from_the_mean_eV": 0.27}, {"share": 0.25, "neighbours": "1 Zn at 1.98 Å and 3 In at 2.15 to 2.17 Å", "Bader_charge_e": -1.28, "shift_from_the_mean_eV": -0.24}, {"share": 0.25, "neighbours": "1 Ga at 1.94 Å and 3 In at 2.21 to 2.23 Å", "Bader_charge_e": -1.3, "shift_from_the_mean_eV": -0.1}]}, {"line": "Zn 2p", "atom": "Zn4", "which": "the Zn whose bonds the defect changes most, or one of several such, which is on or near a site of its own, 1.7 Å from the nearest part of the defect", "neighbours_in_r²SCAN": "4 O at 2.01 to 2.26 Å", "Bader_charge_in_r²SCAN_e": 1.09, "against": "the line of Zn in the perfect crystal", "shift_eV": {"r²SCAN": 0.23, "HSE06": 0.22, "PBEsol": 0.21}, "agreement_between_methods": "The three methods agree on the sign. They span 0.02 eV, or 9% of their mean size.", "parts_in_r²SCAN_eV": {"initial_state": 0.81, "screening": -0.58}, "alignment_and_images_included_in_r²SCAN_eV": -0.06, "reference_sites_in_r²SCAN": [{"neighbours": "5 O at 1.97 to 2.34 Å", "Bader_charge_e": 1.33}]}], "structure_in_r²SCAN": {"shape": "A 4-fold site of O is empty. A 4-fold site of O is empty. The two empty sites are 2.61 Å apart. The empty site of O is of kind 1 of 4, which has 2 Ga at 1.88 to 2.15 Å and 2 Zn at 1.97 Å in the perfect crystal. The empty site of O is of kind 1 of 4, which has 2 Ga at 1.88 to 2.15 Å and 2 Zn at 1.97 Å in the perfect crystal.", "largest_force_eV_per_Å": 0.03, "triplet_above_the_closed_shell_at_this_structure_and_k_point_eV": 1.87, "nearest_and_most_shifted_atoms": {"columns": "atom, x, y and z (Å from the defect's middle), Bader charge (e), and initial-state shift (eV; Ga 2p, O 1s and Zn 2p) from its own site in the perfect crystal, or for one of the defect's own atoms from its reference", "rows": ["Ga1 -0.525 -0.295 1.438 +1.10 +0.26", "Ga2 0.526 0.296 -1.437 +1.10 +0.26", "Zn3 0.816 2.136 1.288 +1.09 +0.81", "Zn4 -0.816 -2.140 -1.291 +1.09 +0.81", "Zn5 -2.287 0.362 -1.284 +1.11 +0.81", "Zn6 2.289 -0.367 1.278 +1.11 +0.80", "O7 -2.267 0.442 0.960 -1.29 +0.15", "O8 -0.741 -2.175 0.969 -1.29 +0.14", "O9 0.740 2.176 -0.969 -1.29 +0.14", "O10 2.269 -0.443 -0.960 -1.29 +0.15", "O11 -0.809 -0.465 3.309 -1.30 +0.05", "O12 0.811 0.465 -3.309 -1.30 +0.05", "O13 2.480 -0.427 3.285 -1.28 +0.00", "O14 -2.477 0.426 -3.288 -1.28 +0.00", "O15 0.867 2.363 3.297 -1.28 -0.02", "O16 -0.865 -2.363 -3.299 -1.28 -0.01"]}, "primitive_cell_Å": ["6.6346 0.0248 0.0275", "-1.6479 2.8543 0.0000", "1.6985 0.9806 8.6074"], "supercell_matrix": [[-2, -3, 1], [0, 3, -1], [-1, -3, -1]], "nearest_image_Å": 13.2}, "run_times": ["r²SCAN relaxation in VASP, with core levels and a triplet's single point (166 atoms): 2,062 s on 16 vCPUs (AMD EPYC).", "r²SCAN relaxation of the perfect cell in VASP, with core levels (168 atoms): 1,183 s on 16 vCPUs (AMD EPYC).", "r²SCAN single point in VASP, and its Bader charges in critic2, 2 runs (166 to 168 atoms): 760 to 1,528 s each on 16 vCPUs (AMD EPYC).", "r²SCAN single points without a core hole and with each, in VASP, from a semilocal warm-up, 4 runs (166 to 168 atoms): 829 to 2,595 s each on 16 vCPUs (AMD EPYC, Intel Xeon).", "HSE06 single point without a core hole, in VASP, from a semilocal warm-up, 2 runs (166 to 168 atoms): 3,777 to 4,075 s each on 16 vCPUs (AMD EPYC).", "HSE06 single point with a core hole, in VASP, from a semilocal warm-up, 9 runs (166 to 168 atoms): 2,557 to 3,558 s each on 16 vCPUs (AMD EPYC, Intel Xeon).", "PBEsol single points without a core hole and with each, in VASP, from a semilocal warm-up, 4 runs (166 to 168 atoms): 487 to 3,202 s each on 16 vCPUs (AMD EPYC).", "PBEsol single point without a core hole, in VASP, from a semilocal warm-up (168 atoms): 293 s on 16 vCPUs (AMD EPYC)."]}